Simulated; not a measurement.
{"formula": "La5Pt4AuAl15", "space_group": "I4mm", "property": "Mössbauer parameters", "of": {"nucleus": "197Au"}, "method": {"name": "r²SCAN", "program": "dft", "known_error": "Those of linear gold(I) were 11 to 38% too small, and those of square-planar gold(III) up to 1.9 mm/s off, most of all where the measured one is near zero."}, "notes": ["Spin–orbit coupling is left out, which can move the gradients at and beside Pt and Au. In our tests it moved some heavy elements' by next to nothing, and Bi's in Bi₂Se₃ by over half.", "The line was fitted to shifts from −1.47 to +2.45 mm/s, so one outside that range may be further off."], "structure": {"cell": {"a": 4.362, "c": 53.88}, "sites": [["La", "2a", 0, 0, 0], ["La", "2a", 0, 0, 0.1988], ["La", "2a", 0, 0, 0.3979], ["La", "2a", 0, 0, 0.5994], ["La", "2a", 0, 0, 0.7987], ["Pt", "2a", 0, 0, 0.0712], ["Pt", "2a", 0, 0, 0.2704], ["Pt", "2a", 0, 0, 0.6709], ["Pt", "2a", 0, 0, 0.8701], ["Au", "2a", 0, 0, 0.4714], ["Al", "2a", 0, 0, 0.1169], ["Al", "2a", 0, 0, 0.3161], ["Al", "2a", 0, 0, 0.5182], ["Al", "2a", 0, 0, 0.7166], ["Al", "2a", 0, 0, 0.9157], ["Al", "4b", 0, 0.5, 0.0486], ["Al", "4b", 0, 0.5, 0.1482], ["Al", "4b", 0, 0.5, 0.2478], ["Al", "4b", 0, 0.5, 0.3474], ["Al", "4b", 0, 0.5, 0.4466]], "relaxed_in": "r²SCAN", "starting_structure": "a guess, made by putting other elements into another crystal's structure, and relaxing or resizing it with learned potentials"}, "values": {"sites": {"Au": {"isomer_shift_mm_per_s": null, "quadrupole_splitting_mm_per_s": 0.12, "Vzz_1e21_V_per_m2": 1.09, "asymmetry": 0, "Vzz_axis": "along c (towards a neighbouring Al)"}}}, "ground_state": {"method": "r²SCAN", "program": "dft", "energy_above_hull_meV_per_atom": 0, "magnetic_order": "none"}, "notes_on_the_results": {"notes": ["The parameters are for atoms at rest. Velocities are for the γ ray of 77.3 keV. The splitting has the sign of eQVzz, for the ground level's tabulated quadrupole moment Q of +547 mb (Stone, IAEA, INDC(NDS)-0833, 2021).", "At Au the isomer shift comes out as +5.11 mm/s.", "At Au, a coarser mesh of k-points changes the quadrupole splitting by 0.01 mm/s.", "By Löwdin's projections in the DFT code, Au's d orbitals hold 9.53 electrons, and dxy + dx²−y² − (dxz + dyz)/2 − dz² is 0.00, with z along the axis of Vzz. These counts move charge from anions to cations, so they compare only between sites with like neighbours, and to about 0.03 electron. A positive imbalance makes Vzz more positive, but uneven p orbitals, which aren't counted, often outweigh it.", "The isomer shift is against a source in Pt, from the density at the nucleus by a straight line that is fitted to the measured shifts of 12 sites. It misses those by nearly a fifth of their range, so the shift isn't given as a value."]}, "run_times": {"this_property": ["r²SCAN single point with electric field gradients (25 atoms, 225 k-points): 49 s on 4 vCPUs (Intel Xeon).", "r²SCAN single point with electric field gradients on a coarser k-mesh as a check (25 atoms, 121 k-points): 4.0 min on 4 vCPUs (Intel Xeon).", "r²SCAN single point (25 atoms, 169 k-points): 30 s on 16 vCPUs (AMD EPYC).", "Together these used 27 vCPU-minutes."]}}